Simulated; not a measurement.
{"formula": "HoS", "space_group": "Fm-3m", "property": "surface energy and work function", "of": {"face": "(1 0 0)", "termination": "HoS, with HoS at 2.73 Å beneath it as cut"}, "method": {"name": "r²SCAN on a slab", "program": "our DFT code", "known_error": "In our r²SCAN tests, work functions were 0.2 eV too low on average and up to 0.7 (37 faces of 16 crystals), and five elements' mean surface energies within 21% of measurement; compounds' are untested."}, "notes": ["The surface stress is rough: in our test on one face of a metal, it went from 0.8 to 1.9 N/m with the mesh and the thickness.", "The cut breaks 13.4 Ho–S (2.74 Å) bonds per nm², for the two new faces together.", "The slab is bare and stoichiometric. A learned potential (PET-OMat) chose its cut and starting positions, from which r²SCAN relaxed it. A reconstruction may have been missed, and no other thickness was tried.", "The remaining notes are on the crystal's structure and ground state.", "Ho is calculated as trivalent, with its 4f electrons held in the core, so their moment and levels are left out. Its PAW file is pslibrary's, regenerated with an added f projector that was set by agreement with VASP."], "values": {"surface_energy_J_per_m2": 0.67, "work_function_eV": 2.28, "tensile_surface_stress_averaged_over_directions_N_per_m": 1.8, "outer_atoms_move_out_from_slab_middle_A": {"Ho": -0.2, "S": 0.17}}, "structure": {"cell": {"a": 5.47}, "sites": [["Ho", "4a", 0, 0, 0], ["S", "4b", 0.5, 0.5, 0.5]], "relaxed_in": "r²SCAN", "starting_structure": "a measured one from the Crystallography Open Database", "slab": {"atoms": 12, "thickness_A": 16.4, "surface_cell": {"a": 3.87, "b": 3.87, "gamma": 90.0}}}, "ground_state": {"method": "r²SCAN", "program": "our DFT code", "energy_above_hull_meV_per_atom": 0, "magnetic_order_without_4f_moments": "none"}, "run_times": {"this_property": ["The learned potential PET-OMat, first guess at the structure, which DFT may not use (2 atoms): 10 s on 4 vCPUs (AMD EPYC).", "The learned potential PET-OMat, screening and relaxations of candidate slabs, 3 runs (at most 112 atoms): from 24 s (1 face) to 39 s (7 faces) on 16 vCPUs (AMD EPYC), summing to 92 s.", "Our DFT code, r²SCAN relaxation in a fixed cell, 5 runs (cell with vacuum, 5 steps): from 10 s (10 atoms, 100 k-points) to 35 s (32 atoms, 35 k-points) on 16 vCPUs (AMD EPYC), summing to 1.7 min.", "Our DFT code, r²SCAN single point, 7 runs: from 18 s (2 atoms, 4,116 k-points) to 49 s (4 atoms, 2,380 k-points) on 4 vCPUs (AMD EPYC), summing to 3.8 min.", "Our DFT code, r²SCAN single point, 3 runs (cell with vacuum): from 22 s (16 atoms, 140 k-points) to 2.0 min (32 atoms, 70 k-points) on 16 vCPUs, summing to 3.0 min.", "Together these used 1.9 vCPU-hours.", "These runs were for 5 cuts of its faces together."]}}